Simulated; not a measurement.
{"material": "amorphous SiO₂/largely crystalline HfO₂ with an oxide layer of 50% C and 50% Dy", "family": "dipole layers between amorphous silica and largely crystalline hafnia", "design": {"dopant": "Dy", "codopant": "C", "share": 50}, "added_cations_1e14_per_cm2": {"C": 3.63, "Dy": 3.63}, "method": "Learned potentials made this structure. NEP89 quenched the two films, and PET-MAD relaxed them, and then, with every mass set to 25 u, melted the middle of the stack at 5000 K, held it at 3200 K for 4.5 ps, cooled it to 1400 K in 9 ps and then to 100 K, and relaxed it. r²SCAN in our DFT code at 500 eV (PAW, Γ point, dipole correction) then relaxed it for up to 12 steps, towards 0.12 eV/Å. Atoms tagged 0 stayed where the potentials put them, and those tagged 2 moved as one body. The undoped stacks' and crystalline oxides' values were calculated beforehand in our DFT code, with the same PAW files. A threshold shift is the vacuum step of a blank, which is the same stack with a layer of HfO₂, less this stack's. The learned potential is poor for open 4f shells, so it melted Y in place of Dy, and only the DFT relaxation tells the two apart. There Dy is trivalent, with its 4f electrons held in the core, so their levels are left out of the gap. In trials with C alone, no chain of bonds joined the silica to the hafnia in 12 of 16 cells. The shift of such a cell is that of two separate faces with the oxide between them, and not of a bonded gate stack. About half of the carbon was free CO₂.", "check_against_measurements": "This method missed its check: for six elements, differences between mean shifts were 0.32 V off, where 0.25 was allowed and predicting no change gives 0.44. That supports a large change's direction, and not its size. The other quantities are unchecked. No measured shift was compared for C. Measured with Dy alone, in other stacks: about −0.25 V from a 1 nm cap, of which an unknown share reached the interface (Van Elshocht et al., Journal of Vacuum Science and Technology B 27, 209, 2009).", "limits": "There is no silicon channel, gate metal or fixed charge, and the layer was put at the interface by hand. The potentials have no explicit long-range electrostatics. PET-MAD's energies favour large dipoles more than r²SCAN's do, so it probably exaggerates differences between layers. The slab's free faces can set its gap. The melt's height is fixed by an assumed volume for each oxide, which the added thickness mostly repeats.", "note": "This is one small glass. Its step scatters from glass to glass by 0.6 to 1.2 V, depending on the layer, so only the mean of many is a prediction. A state's shares are as our DFT code divides it among the atoms, and another division would give other shares.", "caution": "Some of these results are doubtful; see the notes after them.", "zero_of_the_shifts": "The blank only adds HfO₂ to HfO₂, which should shift nothing, yet its vacuum step lies 0.26 ± 0.05 V from that of the stack with no layer, for an unknown cause. So the zero of these shifts is unsure by about that much, and those from the blank were mostly more negative than the measured ones.", "threshold_shift_of_all_cells_V": {"mean": -0.302, "standard_error": 0.087, "cells": 124, "mean_from_the_stack_with_no_layer": -0.033}, "r2SCAN": {"vacuum_step_hafnia_less_silica_eV": -2.273, "slab_gap_eV": 2.967, "highest_filled_state_shares": {"O": 0.95, "Si": 0.02, "Hf": 0.0, "C": 0.0, "Dy": 0.03}, "lowest_empty_state_shares": {"O": 0.4, "Si": 0.0, "Hf": 0.6, "C": 0.0, "Dy": 0.0}, "threshold_shift_V": 0.855, "largest_force_left_eV_per_angstrom": 1.079, "dopants": {"C": {"effective_coordination_number": 2.47, "oxygen_bond_angstrom": 1.222, "share_of_its_oxygens_on_Si": 0.2, "share_of_its_oxygens_on_Hf": 0.2}, "Dy": {"effective_coordination_number": 4.82, "oxygen_bond_angstrom": 2.242, "share_of_its_oxygens_on_Si": 0.73, "share_of_its_oxygens_on_Hf": 0.13}}, "Si_O_Si_bridges": 39, "oxygens_on_one_Si": 18, "O_O_bonds": 0}, "structure_from_the_learned_potentials": {"cell_angstrom": [10.5, 10.5, 30.0], "elements": "O O O O O O Si O O O O O Si Si O O Si O O Si O O Si Si O O O Si O Si Si O O O O O Si O O O Si O O Si Si Si O Si Si Si Si Si O O Si Si O O O O O Si O O Si O O O O O O O Hf O Hf Hf O Hf Hf Hf O Hf O O O O O O O Hf Hf O Hf Hf O O O O Hf O O O Hf O O O O Hf O O O O O Hf O O O Hf Hf Hf O Hf O O O Hf Hf O O O O O O O O O O Hf Hf O O O Hf O C C O O O Dy O O C O C O Dy Dy Dy O O O O O O O", "tags": "1101110100001111010000111111010101100110101000101111100111111001100000012111212122221221212121112122112121121112211121111222212211221222212111221111111111111111111111", "positions_angstrom": [[8.383, 4.096, 11.408], [7.969, 2.322, 14.5], [5.738, 10.232, 6.383], [7.821, 10.424, 13.334], [5.007, 2.454, 16.382], [4.344, 1.35, 10.59], [6.43, 6.566, 7.611], [8.904, 5.39, 17.15], [1.25, 0.537, 7.496], [0.655, 1.933, 5.376], [3.642, 8.702, 6.821], [6.142, 5.999, 9.133], [4.725, 0.864, 15.996], [5.86, 6.312, 10.77], [10.077, 1.27, 9.136], [5.908, 10.238, 11.745], [0.728, 7.141, 8.012], [2.14, 1.698, 9.632], [9.621, 7.134, 5.466], [8.644, 1.46, 8.35], [10.139, 5.967, 7.77], [3.02, 0.403, 5.703], [4.434, 3.989, 16.419], [6.935, 9.656, 14.438], [9.893, 0.497, 14.682], [6.582, 2.272, 11.667], [9.13, 1.732, 12.136], [10.203, 4.387, 17.07], [0.461, 9.756, 5.27], [5.156, 8.936, 12.387], [0.999, 1.764, 8.533], [4.864, 5.173, 11.279], [2.16, 6.698, 7.36], [1.236, 7.529, 9.51], [7.296, 6.336, 11.596], [4.944, 6.432, 6.897], [1.363, 0.512, 5.88], [7.935, 2.322, 9.523], [6.076, 8.494, 13.713], [7.773, 0.113, 8.124], [3.332, 0.569, 9.663], [8.379, 9.39, 5.954], [3.722, 9.494, 12.834], [7.14, 9.61, 7.011], [4.124, 10.233, 6.76], [3.674, 7.267, 7.532], [4.509, 1.858, 13.05], [10.28, 2.947, 6.36], [8.718, 1.217, 13.662], [9.415, 9.996, 15.905], [2.718, 7.97, 10.079], [8.068, 2.556, 11.141], [9.016, 5.209, 13.647], [0.056, 8.493, 7.417], [9.87, 8.713, 5.964], [5.376, 1.246, 11.829], [2.773, 7.222, 11.507], [9.024, 0.183, 17.31], [4.922, 0.055, 17.391], [8.1, 9.129, 15.475], [6.525, 4.658, 13.515], [9.252, 5.818, 6.413], [8.962, 2.128, 6.898], [5.292, 7.806, 11.227], [7.783, 5.121, 12.549], [9.746, 4.379, 5.77], [3.961, 7.389, 9.127], [6.796, 8.162, 7.674], [7.65, 5.815, 6.819], [4.055, 0.388, 8.254], [0.745, 3.134, 7.676], [2.786, 9.6, 10.113], [5.272, 6.673, 23.199], [7.087, 4.293, 18.988], [5.266, 0.608, 19.184], [8.712, 5.477, 19.233], [5.271, 2.789, 24.673], [7.148, 8.083, 20.573], [3.521, 4.085, 24.303], [1.967, 0.389, 19.406], [1.772, 2.79, 24.675], [7.023, 9.336, 24.3], [0.022, 0.306, 22.914], [7.021, 2.836, 22.718], [5.31, 7.296, 21.072], [5.274, 8.041, 24.67], [5.271, 10.482, 24.725], [8.855, 4.139, 20.8], [3.52, 2.835, 22.718], [1.976, 5.684, 18.631], [3.522, 9.336, 24.3], [5.281, 1.774, 21.051], [7.019, 4.085, 24.303], [0.005, 2.9, 20.479], [3.691, 4.462, 17.863], [1.86, 6.804, 21.087], [3.522, 0.308, 22.911], [0.088, 6.405, 19.236], [8.77, 6.672, 23.201], [0.025, 8.086, 22.714], [3.464, 1.786, 19.084], [8.71, 1.634, 21.011], [0.022, 9.333, 24.302], [1.798, 1.722, 21.097], [3.523, 5.558, 22.914], [6.73, 9.806, 19.734], [5.057, 4.32, 20.351], [1.771, 6.672, 23.198], [0.788, 10.408, 12.045], [7.068, 6.816, 19.03], [9.118, 9.13, 20.037], [8.772, 8.041, 24.672], [8.771, 10.482, 24.73], [7.027, 3.039, 20.569], [3.247, 0.701, 15.448], [1.163, 5.084, 16.939], [0.022, 2.833, 22.721], [8.628, 0.407, 19.21], [0.077, 7.863, 20.628], [3.498, 3.083, 20.612], [1.827, 4.154, 20.045], [5.273, 1.422, 23.2], [3.523, 8.085, 22.716], [1.771, 5.231, 24.726], [5.271, 5.232, 24.727], [5.457, 5.489, 18.649], [1.771, 1.422, 23.202], [8.773, 2.791, 24.675], [5.825, 4.863, 16.72], [1.94, 2.946, 13.255], [8.768, 5.231, 24.729], [7.02, 5.558, 22.913], [0.076, 1.216, 19.324], [7.025, 8.086, 22.715], [1.771, 8.04, 24.669], [7.024, 0.31, 22.912], [1.772, 10.481, 24.728], [3.446, 8.025, 20.602], [0.02, 4.086, 24.304], [3.85, 9.831, 19.902], [5.537, 7.622, 16.814], [8.746, 6.821, 21.074], [8.774, 1.423, 23.204], [0.019, 5.558, 22.915], [10.442, 9.812, 11.502], [4.608, 7.705, 16.113], [1.459, 10.034, 17.618], [9.608, 9.245, 10.959], [2.3, 5.737, 13.04], [4.138, 4.119, 12.983], [3.7, 6.732, 19.044], [1.008, 7.549, 12.872], [1.953, 6.878, 12.509], [10.068, 3.764, 18.598], [1.088, 8.879, 17.174], [3.667, 7.767, 15.456], [0.737, 4.429, 14.042], [7.738, 4.236, 15.311], [2.593, 0.794, 13.47], [10.012, 3.546, 15.739], [7.029, 1.718, 19.023], [3.667, 4.424, 15.116], [1.519, 9.24, 20.429], [5.919, 0.226, 15.099], [0.15, 8.875, 16.234], [1.574, 7.819, 17.6]]}, "structure_after_r2SCAN": {"cell_angstrom": [10.5, 10.5, 30.0], "elements": "O O O O O O Si O O O O O Si Si O O Si O O Si O O Si Si O O O Si O Si Si O O O O O Si O O O Si O O Si Si Si O Si Si Si Si Si O O Si Si O O O O O Si O O Si O O O O O O O Hf O Hf Hf O Hf Hf Hf O Hf O O O O O O O Hf Hf O Hf Hf O O O O Hf O O O Hf O O O O Hf O O O O O Hf O O O Hf Hf Hf O Hf O O O Hf Hf O O O O O O O O O O Hf Hf O O O Hf O C C O O O Dy O O C O C O Dy Dy Dy O O O O O O O", "tags": "1101110100001111010000111111010101100110101000101111100111111001100000012111212122221221212121112122112121121112211121111222212211221222212111221111111111111111111111", "positions_angstrom": [[8.488, 4.012, 11.407], [8.231, 2.3, 14.478], [5.738, 10.232, 6.383], [7.943, 10.386, 13.328], [5.193, 2.313, 16.527], [4.352, 1.269, 10.646], [6.43, 6.566, 7.611], [9.25, 5.516, 17.023], [1.25, 0.537, 7.496], [0.655, 1.933, 5.376], [3.642, 8.702, 6.821], [6.142, 5.999, 9.133], [4.867, 0.759, 16.004], [5.936, 6.256, 10.764], [10.075, 1.274, 9.137], [6.024, 10.151, 11.72], [0.728, 7.141, 8.012], [2.147, 1.673, 9.63], [9.621, 7.134, 5.466], [8.644, 1.46, 8.35], [10.139, 5.967, 7.77], [3.02, 0.403, 5.703], [4.731, 3.887, 16.437], [7.095, 9.6, 14.444], [10.084, 0.427, 14.578], [6.64, 2.201, 11.681], [9.22, 1.636, 12.053], [10.563, 4.527, 16.92], [0.461, 9.756, 5.27], [5.264, 8.869, 12.399], [0.999, 1.764, 8.533], [5.003, 5.072, 11.259], [2.16, 6.698, 7.36], [1.236, 7.509, 9.521], [7.393, 6.276, 11.547], [4.944, 6.432, 6.897], [1.363, 0.512, 5.88], [7.92, 2.319, 9.511], [6.206, 8.451, 13.729], [7.773, 0.113, 8.124], [3.336, 0.547, 9.666], [8.379, 9.39, 5.954], [3.834, 9.434, 12.835], [7.14, 9.61, 7.011], [4.124, 10.233, 6.76], [3.674, 7.267, 7.532], [4.636, 1.716, 13.099], [10.28, 2.947, 6.36], [8.884, 1.16, 13.606], [9.631, 9.96, 15.834], [2.715, 7.954, 10.069], [8.121, 2.487, 11.123], [9.097, 5.219, 13.582], [0.056, 8.493, 7.417], [9.87, 8.713, 5.964], [5.45, 1.139, 11.83], [2.817, 7.229, 11.526], [9.288, 0.208, 17.216], [5.024, -0.099, 17.383], [8.298, 9.082, 15.457], [6.668, 4.568, 13.499], [9.252, 5.818, 6.413], [8.962, 2.128, 6.898], [5.366, 7.721, 11.264], [7.877, 5.069, 12.499], [9.746, 4.379, 5.77], [3.961, 7.389, 9.127], [6.796, 8.162, 7.674], [7.65, 5.815, 6.819], [4.055, 0.388, 8.254], [0.745, 3.134, 7.676], [2.79, 9.579, 10.131], [5.635, 6.842, 23.073], [7.437, 4.442, 18.891], [5.593, 0.734, 19.026], [9.053, 5.619, 19.091], [5.634, 2.958, 24.546], [7.491, 8.219, 20.424], [3.885, 4.254, 24.176], [2.307, 0.518, 19.276], [2.135, 2.959, 24.548], [7.386, 9.505, 24.174], [0.385, 0.476, 22.788], [7.385, 3.005, 22.592], [5.666, 7.439, 20.962], [5.637, 8.21, 24.544], [5.635, 10.651, 24.598], [9.227, 4.279, 20.666], [3.883, 3.004, 22.591], [2.31, 5.813, 18.551], [3.885, 9.505, 24.174], [5.632, 1.918, 20.921], [7.383, 4.254, 24.176], [0.363, 3.052, 20.336], [4.015, 4.51, 17.843], [2.21, 6.956, 20.974], [3.885, 0.477, 22.784], [0.429, 6.542, 19.129], [9.133, 6.841, 23.074], [0.388, 8.255, 22.587], [3.799, 1.913, 18.959], [9.048, 1.776, 20.895], [0.385, 9.502, 24.175], [2.163, 1.846, 20.972], [3.886, 5.727, 22.787], [7.07, 9.955, 19.612], [5.417, 4.456, 20.246], [2.134, 6.841, 23.072], [0.821, 9.948, 12.205], [7.387, 6.959, 18.88], [9.449, 9.266, 19.937], [9.135, 8.21, 24.545], [9.134, 10.651, 24.603], [7.376, 3.169, 20.438], [3.397, 0.662, 15.426], [1.521, 5.221, 16.868], [0.386, 3.002, 22.594], [8.959, 0.54, 19.111], [0.418, 8.003, 20.504], [3.853, 3.216, 20.47], [2.15, 4.284, 19.976], [5.636, 1.591, 23.073], [3.886, 8.254, 22.589], [2.135, 5.4, 24.599], [5.634, 5.401, 24.6], [5.785, 5.591, 18.508], [2.135, 1.591, 23.075], [9.136, 2.96, 24.548], [6.158, 4.717, 16.673], [2.017, 2.834, 13.13], [9.131, 5.4, 24.602], [7.384, 5.727, 22.786], [0.416, 1.348, 19.214], [7.388, 8.255, 22.588], [2.134, 8.209, 24.543], [7.387, 0.479, 22.786], [2.136, 10.65, 24.601], [3.805, 8.172, 20.478], [0.384, 4.255, 24.178], [4.207, 10.025, 19.922], [5.461, 7.348, 16.63], [9.084, 6.962, 20.946], [9.137, 1.592, 23.077], [0.383, 5.727, 22.788], [10.433, 9.501, 11.583], [4.572, 7.468, 15.875], [1.679, 10.123, 17.527], [9.565, 9.06, 10.973], [2.732, 5.555, 12.972], [4.431, 3.981, 12.992], [4.046, 6.836, 18.959], [0.865, 6.633, 12.573], [2.096, 6.48, 12.351], [10.41, 3.885, 18.452], [1.372, 8.956, 17.087], [3.683, 7.588, 15.157], [0.812, 4.456, 13.676], [8.012, 4.235, 15.264], [2.673, 0.748, 13.458], [10.349, 3.707, 15.578], [7.366, 1.856, 18.879], [3.984, 4.273, 15.12], [1.866, 9.357, 20.264], [6.106, 0.173, 15.136], [0.403, 8.884, 16.173], [1.941, 7.926, 17.493]]}, "notes_on_the_results": {"known_limit": "Where our DFT code holds a lanthanide's 4f shell in the core, it uses pslibrary's PAW files with an added f projector. That projector was set by agreement with VASP, so a repeat in VASP isn't wholly independent. "}, "run_times": ["melt and quench of 2 cells with the learned potential PET-MAD, 64 runs (166 atoms): 3,417 to 6,874 s each on 4 vCPUs (AMD EPYC, Intel Xeon).", "r²SCAN relaxation in our DFT code, 124 runs (166 atoms): 164 to 922 s each on 16 vCPUs (AMD EPYC, Intel Xeon).", "HSE06 single point in our DFT code, 4 runs (166 atoms): 474 to 797 s each on 16 vCPUs (AMD EPYC, Intel Xeon)."]}